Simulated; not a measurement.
{"formula": "LiBa2TcH6", "space_group": "P-3m1", "property": "elastic stiffness", "method": {"name": "r²SCAN, from the stresses under strains of about 1% with the atoms relaxed, at 0 K", "program": "dft", "known_error": "In our tests of r²SCAN on semiconductors and insulators without moments, the bulk modulus was typically 6% from the measured one (167 crystals), and the shear modulus 4%, mostly too high (57)."}, "notes": ["The constants are the independent ones, in Voigt's notation, with x along a and y in the plane of a and b.", "The first three moduli are a polycrystal's, as Hill's means of Reuss's and Voigt's bounds, and they give the sound speeds and the Debye temperature. The hydrostatic bulk modulus is a single crystal's, in the limit of zero pressure. The minimum conductivity is Cahill's estimate of what vibrations alone would carry in the same solid fully disordered, at high temperature, and isn't the crystal's.", "An elastically stable crystal can still have unstable vibrations.", "The remaining notes are on the crystal's structure and ground state.", "The gap in r²SCAN is typically 20 to 30% too narrow, by our tests."], "structure": {"cell": {"a": 5.602, "c": 4.904}, "sites": [["Li", "1a", 0, 0, 0], ["Ba", "2d", "1/3", "2/3", 0.2525], ["Tc", "1b", 0, 0, 0.5], ["H", "6i", 0.1514, 0.8486, 0.719]], "relaxed_in": "r²SCAN", "starting_structure": "a calculated one from the Alexandria database"}, "values": {"bulk_modulus_GPa": 39.5, "shear_modulus_GPa": 23.5, "young_modulus_GPa": 58.9, "poisson_ratio": 0.25, "elastically_stable": true, "elastic_constants_GPa": {"C11": 91.8, "C12": 33.2, "C13": 5.7, "C33": 86.8, "C44": 13.4, "C14": 0.6}, "density_g_per_cm3": 4.8, "hydrostatic_bulk_modulus_GPa": 39.1, "bulk_modulus_bounds_GPa": [39.1, 40.0], "shear_modulus_bounds_GPa": [20.8, 26.3], "universal_anisotropy_index": 1.3, "bulk_over_shear_modulus": 1.68, "young_moduli_along_x_y_z_GPa": [79.6, 79.6, 86.3], "linear_compressibilities_along_x_y_z_per_TPa": [7.52, 7.52, 10.5], "longitudinal_sound_speed_km_per_s": 3.84, "transverse_sound_speed_km_per_s": 2.21, "mean_sound_speed_km_per_s": 2.46, "debye_temperature_K": 309, "minimum_lattice_thermal_conductivity_W_per_m_K": 0.82}, "ground_state": {"method": "r²SCAN", "program": "dft", "energy_above_hull_meV_per_atom": 0, "magnetic_order": "none"}, "run_times": {"this_property": ["r²SCAN relaxation in a fixed cell for the elastic constants, 4 runs (10 atoms, 150 k-points, 3 steps): 6 to 10 s each on 16 vCPUs (Intel Xeon), summing to 28 s.", "r²SCAN relaxation in a fixed cell for the elastic constants (10 atoms, 150 k-points, 1 step): 8 s on 4 vCPUs (Intel Xeon).", "Together these used 8.0 vCPU-minutes."]}}